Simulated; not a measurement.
{"formula": "SrFeF6", "space_group": "P-1", "property": "Bader charges", "method": {"name": "r²SCAN+U (U = 2.5 eV on Fe), with Bader's analysis of the density", "program": "our DFT code", "known_error": "In our tests on over 100 crystals, our DFT code's and VASP's mean charges of an element differed by 0.01 e in the median, and by about 0.3 e at most, in perchlorates, where our DFT code's match a calculation with all the electrons."}, "notes": ["Sites are numbered by element in the order of the structure's list, and are given only where an element's atoms differ by 0.05 e or more.", "A Bader charge is not an oxidation state: in a salt it's usually smaller, and in an alloy it also counts how the atoms share the space.", "Our own script averages the atoms' charges, and gives any maximum of the density on a bond between two like atoms of a non-metal or metalloid to those atoms.", "The remaining notes are on the crystal's structure and ground state.", "In our tests on five chlorides and bromides, the gap in r²SCAN with a U was up to 1.5 eV too narrow. We have tested no fluoride, whose gap may be several eV too narrow.", "r²SCAN+U can choose the wrong magnetic order, or give one to a crystal that really has none."], "caution": "The crystal's structure or ground state is in some doubt; see the notes after the results.", "structure": {"cell": {"a": 4.496, "b": 4.64, "c": 5.033, "alpha": 98.95, "beta": 100.94, "gamma": 96.53}, "sites": [["Sr", "1a", 0, 0, 0], ["Fe", "1h", 0.5, 0.5, 0.5], ["F", "2i", 0.1837, 0.5812, 0.2473], ["F", "2i", 0.2516, 0.1957, 0.5422], ["F", "2i", 0.4163, 0.7575, 0.8063]], "relaxed_in": "r²SCAN+U (U = 2.5 eV on Fe)", "starting_structure": "a guess, made by putting other elements into a structure that a learned potential had relaxed, and scaling its cell"}, "values": {"mean_charges_e": {"Sr": 1.78, "Fe": 2.24, "F": -0.67}, "charges_of_unlike_sites_e": {"F1": -0.67, "F2": -0.6, "F3": -0.74}, "mean_basin_volumes_Å3": {"Sr": 16.5, "Fe": 6.3, "F": 13.0}}, "ground_state": {"method": "r²SCAN+U", "program": "our DFT code", "energy_above_hull_meV_per_atom": 0, "magnetic_order": "ferromagnetic", "kind_of_order_is_decided_in_this_method": false}, "notes_on_the_results": {"notes": ["The remaining notes are on the crystal's structure and ground state.", "The crystal's relaxation began in space group R-3 with 8 atoms in the primitive cell, and didn't keep that symmetry.", "The magnetic order is undecided, since the lowest states are too close to rank with confidence."]}, "run_times": {"this_property": ["Our DFT code, r²SCAN+U single point with Bader charges (8 atoms, 384 k-points, spin-polarised): 27 s on 16 vCPUs (AMD EPYC)."]}}